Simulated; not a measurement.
{"formula": "Ru2Rh", "space_group": "Cmcm", "property": "Bader charges", "method": {"name": "r²SCAN, with Bader's analysis of the density", "program": "our DFT code", "known_error": "In our tests on over 100 crystals, our DFT code's and VASP's mean charges of an element differed by 0.01 e in the median, and by about 0.3 e at most, in perchlorates, where our DFT code's match a calculation with all the electrons."}, "notes": ["Sites are numbered by element in the order of the structure's list, and are given only where an element's atoms differ by 0.05 e or more.", "A Bader charge is not an oxidation state: in a salt it's usually smaller, and in an alloy it also counts how the atoms share the space.", "Our own script averages the atoms' charges, and gives any maximum of the density on a bond between two like atoms of a non-metal or metalloid to those atoms.", "Electrons between the atoms, as in an electride, count as an atom's unless the density has a maximum there."], "values": {"mean_charges_e": {"Ru": 0.08, "Rh": -0.16}, "charges_of_unlike_sites_e": {"Ru1": 0.11, "Ru2": 0.06}, "mean_basin_volumes_Å3": {"Ru": 13.4, "Rh": 13.9}}, "structure": {"cell": {"a": 2.702, "b": 14.081, "c": 4.277}, "sites": [["Ru", "4c", 0, 0.1141, 0.25], ["Ru", "4c", 0, 0.776, 0.25], ["Rh", "4c", 0, 0.4442, 0.25]], "relaxed_in": "r²SCAN", "starting_structure": "a calculated one from the Alexandria database"}, "ground_state": {"method": "r²SCAN", "program": "our DFT code", "energy_above_hull_meV_per_atom": 7, "magnetic_order": "none"}, "notes_on_the_results": {"notes": ["The remaining notes are on the crystal's structure and ground state.", "The crystal lies 7 meV per atom above another structure of this formula, one from Alexandria in space group Cmcm too but with its atoms arranged differently."]}, "run_times": {"this_property": ["Our DFT code, r²SCAN single point with Bader charges (6 atoms, 1,080 k-points): 22 s on 4 vCPUs (AMD EPYC)."]}}